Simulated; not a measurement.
{"formula": "Ba3Hf2ZrO9", "space_group": "P-3m1", "property": "large polarons", "method": {"name": "r²SCAN, by Fröhlich's model and Feynman's solution of it, from the band masses, the Born charges and the vibrations at Γ", "program": "dft", "known_error": "In our tests on six simple semiconductors and halides, the electrons' coupling lay within 20% of the value that follows from measurements in five (listed by Devreese, arXiv:cond-mat/0004497) and was half of it in CuCl (whose measured phonon we took from memory), and holes, edges of d or f bands and compounds of Pb, Bi or Po weren't tested."}, "notes": ["Spin–orbit coupling is left out. Where an edge is made of the levels of Hf, other than s levels, it can change that carrier's mass severalfold, and the other values change with the mass.", "Masses are in electron masses, at the polar phonons' energy from each band edge, and α is the Fröhlich coupling. The model leaves out short-range forces, which can trap a carrier whatever its α.", "The remaining notes are on the crystal's structure and ground state.", "The gap in r²SCAN is typically 20 to 30% too narrow, by our tests."], "structure": {"cell": {"a": 5.92, "c": 7.251}, "sites": [["Ba", "1a", 0, 0, 0], ["Ba", "2d", "1/3", "2/3", 0.3336], ["Hf", "2d", "1/3", "2/3", 0.8344], ["Zr", "1b", 0, 0, 0.5], ["O", "3e", 0.5, 0, 0], ["O", "6i", 0.1674, 0.8326, 0.6676]], "relaxed_in": "r²SCAN", "starting_structure": "a calculated one from the Alexandria database"}, "values": {"electron_frohlich_coupling": 2.24, "electron_polaron_binding_meV": 158, "electron_polaron_mass_m_e": 0.9, "hole_frohlich_coupling": 3.98, "hole_polaron_binding_meV": 288, "hole_polaron_mass_m_e": 5.2, "mean_longitudinal_polar_phonon_meV": 68}, "ground_state": {"method": "r²SCAN", "program": "dft", "energy_above_hull_meV_per_atom": 0, "magnetic_order": "none"}, "notes_on_the_results": {"notes": ["ε∞ is 4.39 and ε₀ is 42.1, and 1/ε∞ − 1/ε₀, as a mean over directions, is 0.204. The longitudinal polar modes that screen most lie between 48 and 85 meV.", "Electrons, at Γ: the conductivity mass is 0.57, and α uses ⟨√m⟩² = 0.59, over 3 bands. Summed over the polar modes, α is 2.24, and with a mean phonon of 68 meV the length √(ħ/2mω) is 9.8 Å. The polaron is bound by 158 meV, and its mass is 0.90. The bands' mixing, which is left out, would make the polaron heavier. By direction and band, the masses run from about 0.37 to 1.9 or more, so one mass stands for them only roughly.", "Holes, at A: the conductivity mass is 2.0, and α uses ⟨√m⟩² = 1.8, over 3 bands. Summed over the polar modes, α is 3.98, and with a mean phonon of 68 meV the length √(ħ/2mω) is 5.5 Å. The polaron is bound by 288 meV, and its mass is 5.2. The bands' mixing, which is left out, would make the polaron heavier. By direction and band, the masses run from about 0.90 to 11 or more, so one mass stands for them only roughly. So heavy a carrier, with so short a length, may really be a small polaron, which this model doesn't describe. At 0.75 Å⁻¹ from this edge the band is still within 0.05 eV of it, where even the heaviest fitted mass would put it 0.19 eV away. So the band is flatter along that way than the model takes it to be, or has another valley there, and these carriers' values are rough."]}, "run_times": {"this_property": ["r²SCAN DFPT Γ-point phonons, permittivity and Born charges with their ground state (15 atoms, 4×4×4 k-mesh, further k-points of its own for the field's response): 43 s on 16 vCPUs (AMD EPYC).", "r²SCAN single point with band energies, 2 runs (15 atoms, 4×4×4 k-mesh, bands at 56 k-points): 26 s each on 4 vCPUs (AMD EPYC).", "Together these used 15 vCPU-minutes."]}}